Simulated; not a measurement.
{"formula": "ZnV2O6", "space_group": "C2/m", "property": "point defect", "of": {"defect": "V on Zn's site"}, "method": {"name": "HSE06 supercell at one k-point, with the atoms relaxed from where r²SCAN left them after a search in PBEsol, and corrected for its size, with r²SCAN's changes of energy in a larger supercell of 144 atoms", "program": "VASP 6.6.1, with our DFT code for the band gap and the permittivities, and pydefect 0.10.1 for the correction", "known_error": "This sort of defect wasn't checked systematically, but donors' levels deeper than 0.1 eV were 0.3 eV from measured ones on average, and anion vacancies' 0.5 eV; those tests had no larger supercell and no relaxation in the hybrid."}, "notes": ["Charges from +3 to −1 were calculated, in a supercell of 72 atoms whose images lie 9.6 Å apart. There, at one mean-value k-point, away from Γ, VASP relaxed 28 defect structures with PBEsol, and then, with r²SCAN, the best at each charge that the defect held. A relaxation stops, often at its first step in the second functional, once it is predicted to gain under 4 meV more in the first or 8 meV in the second, and that gain is counted. One that runs out of steps may have up to 50 meV left. The size correction (after Kumagai and Oba) uses a static permittivity of 10 to 27 by axis.", "Where V has a partly filled d or f shell, its levels are less sure, since its starting structures and spins are r²SCAN's, and a hybrid too can misplace such a shell.", "Only the nearest neighbours are listed, so longer bonds may be left out.", "In such a compound of V, HSE06's gap may be too wide as well as too narrow, and the levels' depths err with it.", "The remaining notes are on the crystal's structure and ground state.", "A measured crystal that otherwise matches it is reported with a distortion to a lower symmetry, which the calculated one lacks.", "In our tests on thirteen oxides of pentavalent V, the gap in r²SCAN was from 13% narrower than the measured one to 30% wider, and more often wider."], "caution": "Some of these results are doubtful; see the notes after them.", "values": {"host_band_gap_eV": 3.99, "stable_charges": [3, 2, 1, 0], "transition_levels": [{"charges": "+3/+2", "above_valence_band_eV": 1.5, "below_conduction_band_eV": 2.49}, {"charges": "+2/+1", "above_valence_band_eV": 1.77, "below_conduction_band_eV": 2.22}, {"charges": "+1/0", "above_valence_band_eV": 2.8, "below_conduction_band_eV": 1.18}], "capture_of_a_carrier": {"charge_before": 2, "captures": "electron", "zero_phonon_line_eV": 2.22, "relaxation_energy_eV": 0.63, "mean_phonon_energy_meV": 83, "huang_rhys_factor": 7.7, "classical_barrier_to_nonradiative_capture_eV": 0.99, "emission_peak_if_radiative_eV": 1.58, "emission_width_at_300_K_eV": 0.56}}, "structure": {"cell": {"a": 9.265, "b": 3.478, "c": 6.632, "beta": 110.34}, "sites": [["Zn", "2a", 0, 0, 0], ["V", "4i", 0.1958, 0, 0.6607], ["O", "4i", 0.0379, 0, 0.7276], ["O", "4i", 0.3059, 0, 0.4325], ["O", "4i", 0.3458, 0, 0.8888]], "relaxed_in": "r²SCAN", "starting_structure": "a calculated one from the Materials Project"}, "ground_state": {"method": "r²SCAN", "program": "our DFT code", "energy_above_hull_meV_per_atom": 4, "magnetic_order": "none"}, "repeats": [{"of": "the study of a defect in HSE06", "report": ["Our DFT code repeated one HSE06 run for each charge that counts, on the structure that was picked from VASP's runs, with its own PAW files. Counting from the valence-band top, it has (+3/+2) at 1.65 eV (1.50 eV); (+2/+1) at 1.85 eV (1.77 eV); (+1/0) at 2.91 eV (2.80 eV). The defect's emission peaks at 1.50 eV (1.58 eV). The band is 0.56 eV wide (0.56 eV) at 300 K, but that keeps the phonons' energy from VASP's forces. The light is that of the transition that was picked from VASP's levels, and its relaxation is 0.63 eV (0.63 eV). VASP's values are in brackets. The relaxations, the gap, the step from the supercell's k-point to the true valence-band top and the permittivity weren't repeated. Our DFT code's orbitals weren't examined, so VASP's runs decide which states count. The larger supercell wasn't repeated, so our DFT code's energies are the first one's, with the changes that VASP found in the larger.", "VASP finds no acceptor level, and the states that our DFT code repeated give none."], "run_times": {"this_calculation": ["Our DFT code, HSE06 single point, 7 runs (72 atoms, 1 k-point): from 49 s to 3.0 min (spin-polarised, charged cell) on 16 vCPUs (AMD EPYC), summing to 14 min.", "pydefect, finite-size charge corrections, 5 runs: 2 to 3 s each on 4 vCPUs (AMD EPYC), summing to 11 s.", "Our DFT code, r²SCAN single point with band energies (9 atoms, 240 k-points, bands at 26 k-points): 12 s on 4 vCPUs (AMD EPYC).", "Together these used 3.7 vCPU-hours."]}}], "notes_on_the_results": {"notes": ["VASP then relaxed the perfect cell and five of the defect's structures in HSE06, on the same lattice. The perfect cell's atoms moved by up to 0.04 Å, which gained 0.35 eV, and the defect's structures were given the same moves beforehand. The valence-band top is the perfect cell's highest level, moved by r²SCAN's step from its k-point to the true top. The gap of 3.99 eV is HSE06's by our DFT code on r²SCAN's structure, plus the 0.17 eV by which relaxing widened it at the cell's k-point.", "With r²SCAN, VASP also relaxed the states that are stable or nearly so in a larger supercell, of 144 atoms whose images lie 12.6 Å apart, and corrected them likewise. That changed their energies by +0.05 eV at +3, +0.03 eV at +2, +0.03 eV at +1, 0.00 eV at 0 and +0.08 eV at −1. HSE06 wasn't run in that cell, and its energies at those charges are given the same changes.", "As the Fermi level rises through the gap, the defect's charge goes from +3 to +2, then +1, then 0. (+3/+2) lies 1.50 eV above the valence-band top and 2.49 eV below the conduction-band bottom. (+2/+1) lies 1.77 eV above the valence-band top and 2.22 eV below the conduction-band bottom. (+1/0) lies 2.80 eV above the valence-band top and 1.18 eV below the conduction-band bottom. No negative state was found to be stable in the gap.", "Counting from the valence-band top, the study from r²SCAN's energies, in HSE06's gap of 3.82 eV on r²SCAN's structure, has (+3/+2) at 1.70 eV; (+2/+1) at 1.97 eV; (+1/0) at 2.83 eV.", "At a charge of +3, it has 5 O at 1.59 to 1.94 Å, where Zn had 6 O at 1.97 to 2.21 Å (of which 1 O is now 2.55 Å away), and lies 0.3 Å off the site, and one V atom has moved 0.7 Å away from the defect's site. At a charge of +2, with one unpaired electron and 79% of the atoms' spin on one V, it has 6 O at 1.83 to 1.99 Å, where Zn had 6 O at 1.97 to 2.21 Å. At a charge of +1, with two unpaired electrons and 78% of the atoms' spin on one V, it has 6 O at 1.95 to 2.05 Å, where Zn had 6 O at 1.97 to 2.21 Å. At a charge of 0, with three unpaired electrons and 85% of the atoms' spin on two V, it has 6 O at 1.83 to 2.11 Å, where Zn had 6 O at 1.97 to 2.21 Å.", "The defect's own relaxation in HSE06 gained 0.17 eV at +3, 0.08 eV at +2, 0.09 eV at +1, 0.44 eV at 0 and 0.07 eV at −1.", "At a charge of +2 the defect can capture an electron from the conduction-band bottom, which frees 2.22 eV. The atoms then move, by 1.4 amu^½ Å in mass-weighted distance, and give 0.63 eV to phonons, so the emission peaks at 1.58 eV. Of that relaxation, 0.22 eV is the correction for the cell's size, mostly for the ions' polarisation beyond it. The motion and its forces are only those within the cell. By the forces that set off that motion, the phonons' mean energy is 83 meV, and so the Huang–Rhys factor is 7.7. That makes the band 0.54 eV wide at half its height in the cold, and 0.56 eV at 300 K. The two states' parabolas cross 0.99 eV up, which is the classical barrier to capture without light. Any error in HSE06's gap passes into these energies. Stiff modes rule the phonons' mean energy, so the Huang–Rhys factor is a lower bound. This isn't the light of a transition within V's own d or f shells, which wasn't calculated. In our one test, HSE06 put the emission of C in GaN 0.6 eV too low."]}, "run_times": {"this_property": ["Our DFT code, r²SCAN single point (9 atoms, 108 k-points): 6 s on 4 vCPUs (AMD EPYC).", "Our DFT code, HSE06 single point with band energies (9 atoms, 108 k-points, bands at 6 k-points): 59 s on 16 vCPUs (AMD EPYC).", "Our DFT code, r²SCAN single point with band energies (9 atoms, 240 k-points, bands at 4 k-points): 9 s on 4 vCPUs (AMD EPYC).", "Our DFT code, r²SCAN DFPT Γ-point phonons, permittivity and Born charges with their ground state (9 atoms, 144 k-points, further k-points of its own for the field's response): 16 s on 16 vCPUs (AMD EPYC).", "pydefect, finite-size charge corrections, 36 runs: 2 to 4 s each on 4 vCPUs, summing to 78 s.", "Its runs, timed or not, include those on the perfect crystal, and the semilocal search for the defect's structures."]}}